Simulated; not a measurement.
{"formula": "Mg2VI6", "space_group": "P-31m", "property": "magnetic ground state among collinear orders", "method": {"name": "r²SCAN+U+rVV10 (U = 1 eV on V)", "program": "dft", "known_error": "On oxides and halides with a U in our tests, it told rightly whether a magnet has a net moment or is an antiferromagnet in 158 of 184, missed measured ordered moments by 0.3 μB on average, and gave an order to 10 of 11 that really have none. Its competing phases and elements may have used any of our builds. Put on one zero, their energies agreed within 0.13 meV per atom in nine of ten, but about one magnetic run in fifty ended in another state."}, "notes": ["The moments are spins alone, and a site's is that within a sphere whose radius is about 0.4 of its atom's shortest bond.", "The values with spin–orbit coupling rest on a further run, with no atom moved and the spins started along c. All the others leave it out.", "In our tests on five chlorides and bromides, the gap in r²SCAN with a U was up to 1.5 eV too narrow."], "caution": "Some of these results are doubtful; see the notes after them.", "values": {"magnetic_order": "antiferromagnetic", "kind_of_order_is_decided_in_this_method": true, "net_moment_μB_per_formula_unit": 0.0, "site_moments_μB": {"V": [2.69, -2.69]}, "with_spin_orbit": {"sizes_of_spin_moments_μB": {"V": 2.69}}, "without_it_on_the_same_k_points": {"sizes_of_spin_moments_μB": {"V": 2.69}}, "list_of_orders": [{"order": "the ground state's order (spins opposed in all of the V–V pairs at 6.84 Å and 2/3 at 7.15 Å)", "energy_meV_per_magnetic_atom": -1.5}, {"order": "spins opposed in none of the V–V pairs at 6.84 Å and 2/3 at 7.15 Å", "energy_meV_per_magnetic_atom": -1.4}, {"order": "spins opposed in all of the V–V pairs at 6.84 Å and none at 7.15 Å", "energy_meV_per_magnetic_atom": -0.3}, {"order": "parallel spins", "energy_meV_per_magnetic_atom": 0}]}, "structure": {"cell": {"a": 7.154, "c": 6.845}, "sites": [["Mg", "2c", "1/3", "2/3", 0], ["V", "1a", 0, 0, 0], ["I", "6k", 0.3286, 0, 0.2413]], "relaxed_in": "r²SCAN+U+rVV10 (U = 1 eV on V)", "starting_structure": "a guess, made by putting other elements into another crystal's structure, and relaxing or resizing it with learned potentials"}, "ground_state": {"method": "r²SCAN+U+rVV10", "program": "dft", "energy_above_hull_meV_per_atom": 0}, "notes_on_the_results": {"notes": ["By their coarse meshes of k-points, the list's energies can be several meV off.", "Spins are opposed in all of the V–V pairs at 6.84 Å and in 2/3 at 7.15 Å. The spins form alternating (101) layers, 4.6 Å apart. With its spins parallel, the net moment is 3.00 μB per formula unit, which counts the spin outside the spheres too.", "This is the lowest state found from nine collinear starts. The list's distances and energies, per V, are from rougher runs with fewer k-points, on the structure relaxed from parallel spins. With the full k-points, and relaxed only where that promised a gain, this state lies 1.4 meV per V below parallel spins. Relaxing this order promised next to no gain, so its structure is the one to which the parallel start relaxed. The list leaves out the state without moments, which lies at +2940."]}}